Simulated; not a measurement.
{"formula": "La3Rh3Si2", "space_group": "Pnma", "property": "Bader charges", "method": {"name": "r²SCAN, with Bader's analysis of the density", "program": "our DFT code", "known_error": "In our tests on over 100 crystals, our DFT code's and VASP's mean charges of an element differed by 0.01 e in the median, and by about 0.3 e at most, in perchlorates, where our DFT code's match a calculation with all the electrons."}, "notes": ["Sites are numbered by element in the order of the structure's list, and are given only where an element's atoms differ by 0.05 e or more.", "A Bader charge is not an oxidation state: in a salt it's usually smaller, and in an alloy it also counts how the atoms share the space.", "Our own script averages the atoms' charges, and gives any maximum of the density on a bond between two like atoms of a non-metal or metalloid to those atoms.", "Electrons between the atoms, as in an electride, count as an atom's unless the density has a maximum there."], "structure": {"cell": {"a": 7.846, "b": 14.988, "c": 5.921}, "sites": [["La", "4c", 0.1563, 0.25, 0.1231], ["La", "8d", 0.0236, 0.1077, 0.6504], ["Rh", "4c", 0.318, 0.25, 0.5424], ["Rh", "8d", 0.1539, 0.0379, 0.1044], ["Si", "8d", 0.1341, 0.5931, 0.8604]], "relaxed_in": "r²SCAN", "starting_structure": "a calculated one from the Materials Project"}, "values": {"mean_charges_e": {"La": 1.39, "Rh": -1.33, "Si": -0.09}, "charges_of_unlike_sites_e": {"La1": 1.29, "La2": 1.43, "Rh1": -1.53, "Rh2": -1.23}, "mean_basin_volumes_Å3": {"La": 22.8, "Rh": 24.0, "Si": 16.8}}, "ground_state": {"method": "r²SCAN", "program": "our DFT code", "energy_above_hull_meV_per_atom": 3, "magnetic_order": "none"}, "run_times": {"this_property": ["Our DFT code, r²SCAN single point with Bader charges (32 atoms, 140 k-points): 72 s on 16 vCPUs (AMD EPYC)."]}}